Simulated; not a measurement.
{"formula": "Sc3NiSi3", "space_group": "Pnma", "property": "plasma frequency and Fermi velocity", "method": {"name": "r²SCAN", "program": "The DFT code and BoltzTraP2 26.3.1", "known_error": "In our tests on 28 metals, its plasma frequencies missed the measured ones by 13% in the median and were mostly too high, most of all in the magnets Fe and FeSn, at 1.7 and 2.6 times the measured."}, "notes": ["BoltzTraP2 interpolated the bands from 1386 irreducible k-points. The sums over the Fermi surface are at 300 K, without spin–orbit coupling. The plasma frequency is Drude's, unscreened. All electrons are taken to have one mean free path λ, which isn't calculated. Correlations that make electrons heavier are left out.", "These are the figures of the magnetic order that is given, and can change much with that order."], "caution": "The crystal's structure or ground state is in some doubt; see the notes after the results.", "structure": {"cell": {"a": 11.638, "b": 3.984, "c": 9.977}, "sites": [["Sc", "4c", 0.0268, 0.25, 0.1192], ["Sc", "4c", 0.0977, 0.25, 0.42], ["Sc", "4c", 0.3021, 0.25, 0.1608], ["Ni", "4c", 0.1794, 0.25, 0.8859], ["Si", "4c", 0.0429, 0.25, 0.6973], ["Si", "4c", 0.3228, 0.25, 0.5061], ["Si", "4c", 0.3393, 0.25, 0.7492]], "relaxed_in": "r²SCAN", "starting_structure": "a guess, made by putting other elements into another crystal's structure, and relaxing or resizing it with learned potentials"}, "values": {"plasma_frequency_eV": 1.97, "rms_fermi_velocity_1e5_m_per_s": 2.19, "resistivity_times_mean_free_path_1e-16_ohm_m2": 29.7, "lowest_plasma_frequency_eV": 1.78, "highest_plasma_frequency_eV": 2.17, "resistivity_times_mean_free_path_along_best_axis_1e-16_ohm_m2": 24.4, "resistivity_times_mean_free_path_along_worst_axis_1e-16_ohm_m2": 37.5, "spin_polarisation_of_current_percent": 5}, "ground_state": {"method": "r²SCAN", "program": "dft", "energy_above_hull_meV_per_atom": 19, "magnetic_order": "ferromagnetic", "kind_of_order_is_decided_in_this_method": false}, "notes_on_the_results": {"notes": ["The plasma frequency is 2.17 eV along a, 1.95 along b and 1.78 along c, with a root mean square of 1.97.", "The resistivity times λ is 24.4 × 10⁻¹⁶ Ω m² along a, 29.9 along b and 37.5 along c, with a harmonic mean of 29.7.", "The mean plasma frequency is 1.43 eV for the majority spin and 1.36 eV for the minority spin, which add in squares. In these sums the two spins have 0.27 and 0.24 states per eV and atom, with root-mean-square velocities of 2.20 and 2.19 × 10⁵ m/s. With one relaxation time, the current's spin polarisation is 5%, in favour of the majority spin.", "The remaining notes are on the crystal's structure and ground state.", "The crystal lies 19 meV per atom above another structure of this formula, one from the Materials Project in space group C2/m.", "The magnetic order is undecided, since the lowest states are too close to rank with confidence. DFT often gives a metal weak moments that the real one lacks, so this one's may not be real."]}, "run_times": {"this_property": ["r²SCAN single point with band energies, 13 runs (28 atoms, 216 k-points, spin-polarised): from 2.3 min (bands at 224 k-points) to 4.8 min (bands at 320 k-points) on 16 vCPUs (Intel Xeon), summing to 48 min.", "BoltzTraP2, band interpolation and Boltzmann transport, 5 runs (28 atoms, 24 bands): from 3 s (40 irreducible k-points) to 12 s (1,386 irreducible k-points) on 4 vCPUs (AMD EPYC), summing to 26 s.", "Together these used 13 vCPU-hours."]}}